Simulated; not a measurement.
{"property": "adsorption energy", "adsorbate": "Al(NMe2)3", "adsorbate_name": "tris(dimethylamido)aluminium", "adsorbate_formula": "C6H18AlN3", "surface": "amorphous SiO₂ with 4.1 OH per nm²", "series": ["Adsorption of compounds of Al on amorphous SiO₂ with 4.1 OH per nm², changing the ligands", "Adsorption of Al(NMe2)3 on hydroxylated amorphous oxides, changing the oxide", "Adsorption of Al(NMe2)3 on hydroxylated SiO₂, changing its form and face", "Adsorption of Al(NMe2)3 on the metals, nitrides and oxides that meet in selective deposition, changing the surface"], "definition": "The energy of the slab with one adsorbate, less those of the relaxed clean slab and the free adsorbate, so that a negative one means binding. It has no zero-point, thermal or spin–orbit term.", "method": "Plane-wave PAW DFT, with a dipole correction and Gaussian smearing of 0.01 eV, extrapolated to none. r²SCAN+rVV10 relaxed the slabs at a cutoff of 570 eV with the Γ point. rev-vdW-DF2, RPBE-D3, HSE06-D3 and ωB97M-V are self-consistent single points on those structures, at 510 eV (570 for ωB97M-V). D3 is the dftd3 library's, with zero damping for RPBE and Becke–Johnson damping for HSE06. The free adsorbate is in a box, at Γ, relaxed from a conformer that the learned potential OrbMol chose. The DFT code's cutoffs are the middle of a smooth edge, and its single points have its search for lower electronic states. The slab's runs have no spin, and that with the adsorbate was tested for a magnetic state.", "slab": "The slab was cut from a glass that the learned potential PET-MAD-S 1.6 quenched from the melt, and that r²SCAN+rVV10 relaxed to zero stress. Its lower part is held, and the cut bonds there are capped with H or OH. That potential chose which silanols to condense, and annealed the top, and r²SCAN+rVV10 then chose among several forms. Its cell has 60 O, 29 Si and 12 H, and one adsorbate on one side, which is 0.69 per nm².", "search": "The learned potential PET-MAD with D3 and another learned potential proposed poses from 240 starts and 48 further moves. DFT took a few steps in 11 trials, and went on to relax 6. The search was for the whole molecule, and didn't look for its reactions, whose products may lie much lower. Starts were put in contact, so a barrier may lie between the gas and a structure here.", "known_errors": "Against 14 measured energies of small molecules on hydroxylated silica, r²SCAN+rVV10 failed our check. It missed them by 0.51 eV on average (95% of their mean), mostly binding too strongly, and changes between like cases by 0.30 eV (326%). The other methods' errors in the energies were 83% in rev-vdW-DF2, 78% in RPBE-D3, 101% in HSE06-D3 and 93% in ωB97M-V. All but one of those cases set a powder against the best site of a small patch of glass, which has deep hollows and strained Si. They leave out additions across a Si–O bond, by a rule made after the first results. On quartz, the one crystal, r²SCAN+rVV10's error was 5%. None of those adsorbates had Al. In 76 adsorptions of molecules on silicon and, less often, its oxide and nitride, mostly weak ones, the mean differences from our values corrected to CCSD(T) were 8% (0.05 eV) for r²SCAN+rVV10, 10% for rev-vdW-DF2, 12% for ωB97M-V, 15% for RPBE-D3 and 17% for HSE06-D3. In 70 random cases, two searches that were at least as thorough as this one differed by over 0.05 eV in five (by up to 1.2 eV, or about 50%), and in a sixth only one of them found a minimum with the molecule whole. So a lower structure is missed in a few per cent or more. In 25 cases, 1.3 to 2 times the area moved the energy by 0.02 eV on average (1%), and 0.19 at most. In 27 cases on nine crystalline faces, a slab half as thick again moved it by 0.01 eV on average (1%) and 0.08 at most, but on rutile TiO₂(110) the thickness moved it by up to 0.3 eV (12%). ", "notes": ["This is one patch of 1.5 nm² of one glass, whose sites differ from each other and from other patches'. It has strained small rings, and hollows about 5 Å deep.", "The energies count from a single molecule, but its vapour can be largely dimers or larger clusters, from which it would bind less strongly.", "The energies here count from a higher, metastable form."], "adsorption_energy_eV": {"r²SCAN+rVV10": -1.58, "rev-vdW-DF2": -1.29, "RPBE-D3": -1.11, "HSE06-D3": -1.49, "ωB97M-V": -1.59}, "agreement": "The 5 functionals agree on the sign. They span 0.48 eV, or 30% of r²SCAN+rVV10's value.", "lower_product_from_another_start": {"about": "So in r²SCAN+rVV10 the whole adsorbate is at best metastable. The barrier to this wasn't calculated and may be high, and other products may lie lower.", "binding": "It has become C6H20AlN3 (with H2 from the slab, bonded to the surface's O). Within the slab 2 O–H bonds opened.", "energy_from_the_same_zero_eV": {"r²SCAN+rVV10": -3.67, "rev-vdW-DF2": -3.47, "RPBE-D3": -3.5, "HSE06-D3": -3.67, "ωB97M-V": -3.63}}, "log10_of_the_desorption_rate_per_s": {"about": "Only an estimate, which takes the binding energy for the barrier. Its prefactor of 1e16 per second is assumed, and could be off by two or three powers of ten. Each 0.1 eV of error in the energy is about another, and r²SCAN+rVV10 mostly binds too strongly, so the true rate is probably higher, and may lie outside the range. A reaction may come first.", "150 °C": {"r²SCAN+rVV10": -3, "range_over_the_functionals": [-3, 3]}, "300 °C": {"r²SCAN+rVV10": 2, "range_over_the_functionals": [2, 6]}}, "in_r²SCAN+rVV10": {"geometry": {"about": "A bond here is a distance within 0.4 Å of the sum of two covalent radii, or 0.3 Å with H.", "binding": "Its Al is bonded to 1 O of the surface; 1 of its N is bonded to 1 Si of the surface. It accepts 1 hydrogen bond.", "bonds_to_the_surface": {"adsorbate Al (which had bonds to 3 N) to surface O (which had bonds to 1 H and 1 Si)": {"ang": [1.87], "bond_index_ICOBI": [0.44]}, "adsorbate N (which had bonds to 2 C and 1 Al) to surface Si (which had bonds to 4 O)": {"ang": [2.07], "bond_index_ICOBI": [0.43]}}, "hydrogen_bonds_ang": [{"surface O–H···N": 1.54}], "height_of_its_lowest_C_over_the_outermost_O_ang": -0.44, "its_most_changed_bonds_free_and_adsorbed_ang": {"Al–N": [[1.777, 1.913], [1.777, 1.859], [1.777, 1.786]], "C–N": [[1.447, 1.479], [1.447, 1.476], [1.447, 1.47], [1.447, 1.465]], "C–H": [[1.1, 1.086], [1.1, 1.092], [1.1, 1.094], [1.1, 1.095]]}, "largest_move_in_the_slab_but_for_H_ang": {"O": 1.84}, "shortest_distance_to_its_periodic_images_ang": 5.54}, "parts_of_the_energy_eV": {"straining_the_slab": 1.99, "straining_the_adsorbate": 1.28, "between_its_periodic_images_without_the_slab": -0.01, "joining_the_two_in_those_shapes": -4.84}, "rVV10's_term_within_the_whole_eV": -0.72, "bader_charges_e": {"net_on_the_adsorbate's_atoms": 0.2, "at_its_closest_bonds_before_and_after": {"adsorbate Al (which had bonds to 3 N)": [2.46, 2.52], "surface O (which had bonds to 1 H and 1 Si)": [-1.45, -1.54], "adsorbate N (which had bonds to 2 C and 1 Al)": [-1.51, -1.5], "surface Si (which had bonds to 4 O)": [3.34, 3.32]}}, "dipole_of_the_free_adsorbate_debye": 0.0, "shift_of_the_vacuum_level_on_adsorption_eV": -0.7, "other_relaxed_structures": [{"binding": "Its Al is bonded to 1 O of the surface. It accepts 2 hydrogen bonds.", "closest_bonds": ["adsorbate Al (which had bonds to 3 N) to surface O (which had bonds to 1 H and 1 Si), 1.93 Å"], "energy_from_the_same_zero_eV": -1.43}, {"binding": "No atom of it is within bonding distance of the surface. It accepts 2 hydrogen bonds.", "energy_from_the_same_zero_eV": -1.22}], "structure": {"about": "In Å, from the slab's nearest atom, with z along the outward normal.", "cell_ang": [[12.048, 0.0, 0.0], [-0.184, 12.041, 0.0], [0.0, 0.0, 35.0]], "adsorbate": ["Al 0.25 2.76 0.38", "C 2.29 1.31 1.80", "N 1.85 2.52 1.14", "C 2.87 3.54 1.22", "H 2.35 1.44 2.90", "H 1.63 0.47 1.59", "H 3.30 1.03 1.47", "H 2.58 4.44 0.68", "H 3.82 3.19 0.79", "H 3.08 3.84 2.26", "C -1.97 0.99 -0.32", "N -0.79 1.22 0.51", "C -1.09 0.81 1.89", "H -2.85 1.55 0.02", "H -2.23 -0.08 -0.32", "H -1.76 1.27 -1.35", "H -1.21 -0.28 1.95", "H -0.28 1.09 2.57", "H -2.02 1.27 2.25", "C -1.96 4.20 1.53", "N -0.74 4.36 0.72", "C 0.07 5.40 1.41", "H -2.57 3.38 1.16", "H -2.56 5.11 1.50", "H -1.69 4.00 2.57", "H 0.38 5.04 2.40", "H -0.51 6.31 1.53", "H 0.96 5.64 0.84"], "nearest_atoms_of_the_slab": ["H 0.00 0.00 0.00", "O 0.23 3.55 -1.31", "Si -1.04 4.73 -1.29", "O 1.52 6.61 -1.22", "O -2.54 4.16 -1.07", "O -0.64 1.43 -3.47", "O 3.88 6.45 -0.16", "O 0.40 -0.91 -0.35", "O 0.01 8.43 0.12", "H 4.64 5.90 -0.01", "O -0.98 6.33 -1.07", "H 0.64 3.36 -2.18", "O 5.09 1.29 -0.62", "O -3.10 2.73 -3.17", "O -4.80 3.01 -1.17", "Si -2.08 1.87 -4.08", "O 2.64 0.28 -1.18", "Si 0.13 7.49 -1.18", "O 3.32 4.74 -2.12", "Si 3.05 6.26 -1.54", "Si 4.22 0.01 -1.14", "O 4.47 -1.25 -0.13", "Si -3.69 3.78 -2.10", "O -5.10 0.66 -2.27", "H 5.33 -1.34 0.29", "O -2.90 0.50 -4.42", "H 0.21 -2.64 0.02", "Si 1.53 -0.90 -1.49"]}}, "orbital_levels_from_the_vacuum_eV": {"about": "A thin slab's edges differ from a thick crystal's, and may be those of either face. An empty level within 1.2 eV of the vacuum is left out.", "r²SCAN+rVV10": {"clean_slab_over_the_whole_zone": {"highest_filled": -8.15, "lowest_empty": -1.94}, "free_adsorbate": {"highest_filled": -4.85}, "with_the_adsorbate_on_the_mesh": {"highest_filled": -4.77, "lowest_empty": -1.32, "shares_of_those_on_the_adsorbate": [0.98, 0.08]}}, "HSE06": {"clean_slab_over_the_whole_zone": {"highest_filled": -9.09, "lowest_empty": -1.75}, "free_adsorbate": {"highest_filled": -5.53}, "with_the_adsorbate_on_the_mesh": {"highest_filled": -5.42, "shares_of_those_on_the_adsorbate": [0.98]}}}, "runs_below": "They are those on the slab with its adsorbate, and any that ran out of memory. The references' had like inputs, and are left out with their warnings. The first steps were stopped after six on purpose, which the DFT code can call a failure.", "run_times": ["run in the DFT code that needed more memory, 5 runs: 45 to 184 s each on 8 vCPUs (AMD EPYC, Intel Xeon).", "relaxations with a learned potential, and not DFT (129 atoms): 66 s on one shared H100.", "search for poses with the learned potential PET-MAD-S 1.6.0 and D3 (129 atoms): 1,595 s on 16 vCPUs (Intel Xeon).", "r²SCAN+rVV10 first steps from several poses in the DFT code, 4 runs (129 atoms): 116 to 289 s each on 8 vCPUs (AMD EPYC, Intel Xeon).", "r²SCAN+rVV10 relaxation, 6 runs (129 atoms): 128 to 783 s each on 8 vCPUs (AMD EPYC, Intel Xeon).", "r²SCAN+rVV10 single point, 4 runs (129 atoms): 96 to 157 s each on 16 vCPUs (AMD EPYC).", "rev-vdW-DF2 and RPBE single points, 2 runs (129 atoms): 41 to 52 s each on 8 vCPUs (AMD EPYC).", "HSE06 single point, 2 runs (129 atoms): 12 s each on one H200.", "ωB97M-V single point, 2 runs (129 atoms): 19 to 20 s each on one H200."]}